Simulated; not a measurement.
{"formula": "NaAu(IO3)4", "space_group": "P1", "property": "Seebeck coefficient against doping and temperature", "of": {"carriers": "electrons"}, "method": {"name": "Boltzmann equation at a constant relaxation time, on HSE06's bands with spin–orbit coupling, as our own script fitted them to its levels and r²SCAN's", "program": "The DFT code and BoltzTraP2 26.3.1", "known_error": "In our only tests with gaps over 1 eV in r²SCAN, on three oxides and TiCoSb, whose gaps reach 2.2 eV, it fell short of all 14 measured coefficients, typically by a third."}, "notes": ["BoltzTraP2 interpolated the bands from 337 k-points that symmetry leaves distinct, and misses further points near the edges by about 2 meV.", "Each mass is that of one parabolic band with as many electrons and the same conductivity or Seebeck coefficient.", "The values without an axis are for grains of all orientations side by side. In so low a symmetry the axes are the conductivity's principal ones, which are found anew at each doping and temperature.", "While one sign of carrier conducts, the coefficient depends on how the relaxation time changes with energy, and not on its length. The second set of values has scattering in proportion to the density of states, which in doped crystals missed measurements by more, nearly always falling short, and sometimes had the wrong sign.", "The highest power factor is sought among the dopings of 10¹⁷ to 10²¹ per cm³ that give the coefficient the carriers' own sign, and leave the Fermi level within 0.5 eV of the gap.", "Doping only moves the Fermi level in the static crystal's bands, which is crude at 10²¹ per cm³. Phonon drag and polarons are left out, and whether the crystal can be so doped or so heated isn't calculated.", "The remaining notes are on the crystal's structure and ground state.", "A real form can lie above another if it is made at high pressure or temperature. DFT can also misrank two forms, as r²SCAN puts rutile above anatase, and hcp Co above bcc.", "In our tests on compounds of Rh, Ir, Pd, Pt or Au with oxygen or a halogen, the gap in r²SCAN was typically 30 to 50% narrower than HSE06's, which may itself be too wide."], "caution": "Some of these results are doubtful; see the notes after them.", "values": {"net_doping_per_cm3": [1e+18, 1e+19, 1e+20, 1e+21], "seebeck_coefficient_microvolt_per_K": {"300 K": [-712, -514, -316, -124], "600 K": [-754, -555, -356, -152], "900 K": [-763, -564, -365, -158]}, "seebeck_coefficient_with_scattering_by_density_of_states_microvolt_per_K": {"300 K": [-678, -480, -286, -114], "600 K": [-744, -545, -347, -148], "900 K": [-760, -562, -363, -158]}, "seebeck_coefficient_by_axis_microvolt_per_K": {"best conducting": {"300 K": [-716, -518, -320, -129], "600 K": [-758, -559, -360, -155], "900 K": [-766, -567, -368, -160]}, "second": {"300 K": [-693, -494, -296, -101], "600 K": [-734, -535, -336, -133], "900 K": [-749, -550, -351, -146]}, "third": {"300 K": [-706, -507, -309, -107], "600 K": [-740, -542, -343, -135], "900 K": [-751, -552, -353, -143]}}, "conductivity_over_relaxation_time_1e18_per_ohm_m_s": {"300 K": [0.0074, 0.074, 0.74, 6.8], "600 K": [0.0061, 0.061, 0.6, 5.5], "900 K": [0.0049, 0.049, 0.48, 4.4]}, "conductivity_over_relaxation_time_by_axis_1e18_per_ohm_m_s": {"best conducting": {"300 K": [0.018, 0.18, 1.7, 17], "600 K": [0.015, 0.15, 1.5, 14], "900 K": [0.012, 0.12, 1.2, 11]}, "second": {"300 K": [0.0033, 0.033, 0.32, 2.6], "600 K": [0.0023, 0.023, 0.22, 1.9], "900 K": [0.0017, 0.017, 0.17, 1.4]}, "third": {"300 K": [0.0015, 0.015, 0.15, 1.3], "600 K": [0.0011, 0.011, 0.11, 0.98], "900 K": [0.00087, 0.0087, 0.086, 0.74]}}, "fermi_level_above_the_conduction_band_bottom_eV": {"300 K": [-0.15, -0.1, -0.03, 0.05], "600 K": [-0.36, -0.24, -0.12, 0.02], "900 K": [-0.57, -0.4, -0.21, -0.02]}, "conductivity_mass_in_electron_masses": {"300 K": [3.8, 3.8, 3.8, 4.1], "600 K": [4.6, 4.6, 4.7, 5.1], "900 K": [5.8, 5.8, 5.8, 6.4]}, "seebeck_mass_in_electron_masses": {"300 K": [5.4, 5.4, 5.4, 4.7], "600 K": [3.8, 3.7, 3.7, 3.1], "900 K": [2.7, 2.7, 2.6, 2.2]}, "highest_power_factor_over_relaxation_time_1e10_W_per_m_K2_s": {"300 K": 12, "600 K": 14, "900 K": 12}, "doping_at_that_power_factor_per_cm3": {"300 K": 5e+20, "600 K": 6e+20, "900 K": 6e+20}, "seebeck_coefficient_at_that_power_factor_microvolt_per_K": {"300 K": -174, "600 K": -194, "900 K": -201}, "gap_of_these_bands_eV": 3.62}, "structure": {"cell": {"a": 5.56, "b": 7.022, "c": 8.223, "alpha": 106.17, "beta": 95.71, "gamma": 110.17}, "sites": [["Na", "1a", -0.0083, -0.007, 0.0094], ["Au", "1a", 0.2297, 0.0044, 0.464], ["I", "1a", 0.3263, 0.6311, 0.1607], ["I", "1a", 0.331, 0.7065, 0.6967], ["I", "1a", 0.6397, 0.3518, 0.8476], ["I", "1a", 0.708, 0.3058, 0.3309], ["O", "1a", 0.0369, 0.382, 0.0881], ["O", "1a", 0.089, 0.7833, 0.5749], ["O", "1a", 0.1112, 0.7863, 0.2296], ["O", "1a", 0.1803, 0.7228, 0.8811], ["O", "1a", 0.3134, 0.233, 0.691], ["O", "1a", 0.3508, 0.2209, 0.3452], ["O", "1a", 0.4657, 0.6452, 0.3725], ["O", "1a", 0.4893, 0.3127, 0.0283], ["O", "1a", 0.6051, 0.9645, 0.7715], ["O", "1a", 0.6492, 0.6214, 0.8821], ["O", "1a", 0.7081, 0.046, 0.221], ["O", "1a", 0.8456, 0.3395, 0.5509]], "relaxed_in": "r²SCAN", "starting_structure": "a measured one from the Crystallography Open Database"}, "ground_state": {"method": "r²SCAN", "program": "dft", "energy_above_hull_meV_per_atom": 7, "magnetic_order": "none"}, "notes_on_the_results": {"notes": ["The bands are r²SCAN's, corrected by a fit to HSE06's own levels at 52 k-points. Near the edges the fit misses a point that is left out of it by about 15 meV, on average.", "The bands have a gap of 3.62 eV, against a gap of 2.56 eV in r²SCAN with spin–orbit coupling.", "Within 0.3 eV of their bottom, the conduction bands have minima at the zone-boundary point k = (0.5, 0, −0.5) (one valley). Here k is in the reciprocal axes of the conventional cell. Near the valence band's top the fit misses one of HSE06's own levels by 47 meV. Valleys with a barrier of under 15 meV between them count as one.", "The remaining notes are on the crystal's structure and ground state.", "The crystal lies 7 meV per atom above another structure of this formula, a measured one (COD 4336341) in space group P2_1/c."]}, "run_times": {"this_property": ["r²SCAN+SOC single point with band energies, 7 runs (18 atoms, 48 k-points): from 57 s to 2.3 min (both of those: bands at 76 k-points) on 16 vCPUs, summing to 10 min.", "Gaussian-process model of a hybrid's correction to the bands, 4 runs: 2 to 4 s each on 4 vCPUs (AMD EPYC), summing to 13 s.", "HSE06+SOC single point with band energies, 4 runs (18 atoms, 18 k-points, light settings): from 2.1 min to 3.4 min (both of those: bands at 9 k-points) on 32 vCPUs (Intel Xeon), summing to 10 min.", "BoltzTraP2, band interpolation and Boltzmann transport (18 atoms, 26 bands, 337 irreducible k-points): 6 s on 4 vCPUs (AMD EPYC).", "BoltzTraP2, band interpolation and search for valleys (18 atoms, 26 bands, 337 irreducible k-points): 2 s on 4 vCPUs (AMD EPYC).", "Together these used 8.3 vCPU-hours."]}}